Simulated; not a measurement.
{"formula": "EuZnSbF", "space_group": "P4/nmm", "property": "magnetic ground state among collinear orders", "method": {"name": "r²SCAN", "program": "dft", "known_error": "On compounds whose moments are Eu's in our tests, it told rightly whether a magnet has a net moment or is an antiferromagnet in 40 of 65, gave a net moment to 25 of the 51 antiferromagnets, and gave moments to all 6 that have no magnetic order. Its competing phases and elements may have used one too. Put on one zero, their energies agreed within 0.13 meV per atom in nine of ten, but about one magnetic run in fifty ended in another state."}, "notes": ["The moments are spins alone, and a site's is that within a sphere whose radius is about 0.4 of its atom's shortest bond.", "The values with spin–orbit coupling rest on a further run, with no atom moved and the spins started along c. All the others leave it out.", "r²SCAN can make the volume of a compound of divalent Eu 5% too small.", "r²SCAN puts europium's filled 4f states too high, so the real gap may be much wider than r²SCAN's."], "caution": "Some of these results are doubtful; see the notes after them.", "structure": {"origin_choice": 2, "cell": {"a": 4.271, "c": 9.325}, "sites": [["Eu", "2c", 0.25, 0.25, 0.3564], ["Zn", "2a", 0.75, 0.25, 0], ["Sb", "2c", 0.25, 0.25, 0.8188], ["F", "2b", 0.75, 0.25, 0.5]], "relaxed_in": "r²SCAN", "starting_structure": "a calculated one from the Open Quantum Materials Database"}, "values": {"magnetic_order": "antiferromagnetic", "kind_of_order_is_decided_in_this_method": false, "net_moment_μB_per_formula_unit": 0.0, "site_moments_μB": {"Eu": [6.75, -6.75]}, "with_spin_orbit": {"sizes_of_spin_moments_μB": {"Eu": 6.71}}, "without_it_on_the_same_k_points": {"sizes_of_spin_moments_μB": {"Eu": 6.75}}, "list_of_orders": [{"order": "the ground state's order (spins opposed in half of the Eu–Eu pairs at 4.04 Å, all at 4.27 Å and half at 7.30 Å)", "energy_meV_per_magnetic_atom": -2.2}, {"order": "spins opposed in half of the Eu–Eu pairs at 4.04 Å, half at 4.27 Å and half at 7.30 Å", "energy_meV_per_magnetic_atom": -0.1}, {"order": "parallel spins", "energy_meV_per_magnetic_atom": 0}, {"order": "spins opposed in all of the Eu–Eu pairs at 4.04 Å, none at 4.27 Å and none at 7.30 Å", "energy_meV_per_magnetic_atom": 0.3}]}, "ground_state": {"method": "r²SCAN", "program": "dft", "energy_above_hull_meV_per_atom": 0}, "notes_on_the_results": {"notes": ["By their coarse meshes of k-points, the list's energies can be several meV off.", "Going by its formulas, the lowest mixture of competing phases holds more trivalent Eu than the crystal does. r²SCAN binds that ion too weakly, and so puts the crystal too low against that mixture.", "The magnetic order is undecided, since the lowest states are too close to rank with confidence. One of them has a net moment of 7.0 μB per formula unit, and the values are for another. Spins are opposed in half of the Eu–Eu pairs at 4.04 Å and in all at 4.27 Å. The spins form alternating (110) layers, 3.0 Å apart.", "This is the lowest state found from six collinear starts. The list's distances and energies, per Eu, are from rougher runs with fewer k-points, on the structure relaxed from parallel spins. With the full k-points, and relaxed only where that promised a gain, this state lies 2.4 meV per Eu below parallel spins. Relaxing this order promised next to no gain, so its structure is the one to which the parallel start relaxed. The list leaves out further states, from +0.9 up."]}}